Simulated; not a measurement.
{"formula": "La5Pt", "space_group": "Cm", "property": "plasma frequency and Fermi velocity", "method": {"name": "r²SCAN", "program": "The DFT code and BoltzTraP2 26.3.1", "known_error": "In our tests on 28 metals, its plasma frequencies missed the measured ones by 13% in the median and were mostly too high, most of all in the magnets Fe and FeSn, at 1.7 and 2.6 times the measured."}, "notes": ["BoltzTraP2 interpolated the bands from 757 irreducible k-points. The sums over the Fermi surface are at 300 K, without spin–orbit coupling. The plasma frequency is Drude's, unscreened. All electrons are taken to have one mean free path λ, which isn't calculated. Correlations that make electrons heavier are left out.", "These are the figures of the magnetic order that is given, and can change much with that order.", "The remaining notes are on the crystal's structure and ground state.", "r²SCAN can give a metal moments that are too large, or that the real one lacks, and can choose the wrong order."], "structure": {"cell": {"a": 12.641, "b": 3.835, "c": 9.036, "beta": 105.9}, "sites": [["La", "2a", 0, 0, 0], ["La", "2a", 0.0625, 0, 0.4294], ["La", "2a", 0.2987, 0, 0.187], ["La", "2a", 0.3716, 0, 0.6355], ["La", "2a", 0.6828, 0, 0.8013], ["Pt", "2a", 0.7406, 0, 0.4062]], "relaxed_in": "r²SCAN", "starting_structure": "a calculated one from the Alexandria database"}, "values": {"plasma_frequency_eV": 2.09, "rms_fermi_velocity_1e5_m_per_s": 2.58, "resistivity_times_mean_free_path_1e-16_ohm_m2": 31.3, "lowest_plasma_frequency_eV": 1.48, "highest_plasma_frequency_eV": 2.41, "resistivity_times_mean_free_path_along_best_axis_1e-16_ohm_m2": 24.5, "resistivity_times_mean_free_path_along_worst_axis_1e-16_ohm_m2": 57.4, "spin_polarisation_of_current_percent": -4}, "ground_state": {"method": "r²SCAN", "program": "dft", "energy_above_hull_meV_per_atom": 79, "magnetic_order": "ferrimagnetic"}, "notes_on_the_results": {"notes": ["The plasma frequency is 2.41 eV along b, 2.26 at 9° from [10−1] and 1.48 at 11° from [101], with a root mean square of 2.09.", "The resistivity times λ is 24.5 × 10⁻¹⁶ Ω m² along b, 26.6 at 12° from [10−1] and 57.4 at 8° from [101], with a harmonic mean of 31.3.", "The mean plasma frequency is 1.45 eV for the majority spin and 1.51 eV for the minority spin, which add in squares. In these sums the two spins have 0.42 and 0.46 states per eV and atom, with root-mean-square velocities of 2.58 and 2.57 × 10⁵ m/s. With one relaxation time, the current's spin polarisation is 4%, in favour of the minority spin."]}, "run_times": {"this_property": ["r²SCAN single point with band energies, 5 runs (6 atoms, 480 k-points, spin-polarised): from 59 s (bands at 314 k-points) to 4.0 min (bands at 320 k-points) on 16 vCPUs, summing to 12 min.", "BoltzTraP2, band interpolation and Boltzmann transport, 3 runs (6 atoms): from 4 s (13 bands, 111 irreducible k-points) to 6 s (13 bands, 757 irreducible k-points) on 4 vCPUs (AMD EPYC), summing to 15 s.", "Together these used 3.3 vCPU-hours."]}}